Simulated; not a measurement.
{"formula": "Mg2Ag3Ga2", "space_group": "Immm", "property": "plasma frequency and Fermi velocity", "method": {"name": "r²SCAN", "program": "The DFT code and BoltzTraP2 26.3.1", "known_error": "In our tests on 28 metals, its plasma frequencies missed the measured ones by 13% in the median and were mostly too high, most of all in the magnets Fe and FeSn, at 1.7 and 2.6 times the measured."}, "notes": ["BoltzTraP2 interpolated the bands from 2186 irreducible k-points. The sums over the Fermi surface are at 300 K, without spin–orbit coupling. The plasma frequency is Drude's, unscreened. All electrons are taken to have one mean free path λ, which isn't calculated. Correlations that make electrons heavier are left out."], "values": {"plasma_frequency_eV": 6.67, "rms_fermi_velocity_1e5_m_per_s": 10.4, "resistivity_times_mean_free_path_1e-16_ohm_m2": 12.3, "lowest_plasma_frequency_eV": 6.41, "highest_plasma_frequency_eV": 6.87, "resistivity_times_mean_free_path_along_best_axis_1e-16_ohm_m2": 11.6, "resistivity_times_mean_free_path_along_worst_axis_1e-16_ohm_m2": 13.7}, "structure": {"cell": {"a": 3.024, "b": 4.382, "c": 18.998}, "sites": [["Mg", "4i", 0, 0, 0.1375], ["Ag", "2b", 0, 0.5, 0.5], ["Ag", "4i", 0, 0, 0.2845], ["Ga", "4i", 0, 0, 0.426]], "relaxed_in": "r²SCAN", "starting_structure": "a calculated one from the Alexandria database"}, "ground_state": {"method": "r²SCAN", "program": "dft", "energy_above_hull_meV_per_atom": 54, "magnetic_order": "none"}, "notes_on_the_results": {"notes": ["The plasma frequency is 6.87 eV along b, 6.72 along a and 6.41 along c, with a root mean square of 6.67. On their own k-mesh, these sums have 0.28 states per eV and atom at the Fermi level.", "The resistivity times λ is 11.6 × 10⁻¹⁶ Ω m² along a, 11.9 along b and 13.7 along c, with a harmonic mean of 12.3."]}, "run_times": {"this_property": ["r²SCAN single point with band energies (7 atoms, 405 k-points, bands at 120 k-points): 18 s on 4 vCPUs (AMD EPYC).", "r²SCAN single point with band energies, 7 runs (7 atoms, 405 k-points): from 11 s (bands at 312 k-points) to 15 s (bands at 1,093 k-points) on 16 vCPUs (AMD EPYC), summing to 91 s.", "BoltzTraP2, band interpolation and Boltzmann transport, 4 runs (7 atoms, 5 bands): from 19 s (120 irreducible k-points) to 53 s (2,186 irreducible k-points) on 4 vCPUs (Intel Xeon), summing to 2.0 min.", "Together these used 33 vCPU-minutes."]}}